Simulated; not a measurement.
{"formula": "Y3Zn2In4", "space_group": "C2/m", "property": "relaxed structure and formation energy", "method": {"name": "r²SCAN", "program": "dft", "known_error": "On alloys and other crystals with few anions or none in our tests, it missed measured formation enthalpies by 0.05 eV per atom and volumes by 1.5% on average. Its competing phases and elements may have used any of our builds. Put on one zero, their energies agreed within 0.13 meV per atom in nine of ten, but about one magnetic run in fifty ended in another state."}, "notes": ["A learned potential took the relaxation's first steps, and DFT finished it. No distortion of lower symmetry was looked for, except any that an order of spins or orbitals brings, so the crystal may be unstable against one.", "The hull is built from a list of measured and predicted phases of these elements, in the same method. Most of those were relaxed by a learned potential and then loosely by DFT, which in a few left the potential's cell as it was.", "In our tests the cohesive energies of 22 transition metals missed by 0.4 eV per atom on average, and a compound carries its elements' errors in proportion.", "The states at the Fermi level are averaged over about 0.1 eV.", "A label such as Y1 counts that element's sites, in the structure's order.", "The formation energy is relative to hcp Y (ferromagnetic in r²SCAN, unlike the real metal; the moments lower that metal by about 40 meV per Y atom), hcp Zn and tetragonal In.", "Our list of phases has no other structure of this formula, so none was compared."], "structure": {"cell": {"a": 10.949, "b": 4.717, "c": 8.95, "beta": 114.21}, "sites": [["Y", "2a", 0, 0, 0], ["Y", "4i", 0.3352, 0, 0.3369], ["Zn", "4i", 0.3847, 0, 0.7136], ["In", "4i", 0.0589, 0, 0.3832], ["In", "4i", 0.2803, 0, 0.934]], "relaxed_in": "r²SCAN", "before_relaxation": {"source": "a calculated one from the Alexandria database", "space_group": "C2/m", "cell": {"a": 11.002, "b": 4.753, "c": 9.039, "beta": 115.23}, "sites": [["Y", "2a", 0, 0, 0], ["Y", "4i", 0.3344, 0, 0.3364], ["Zn", "4i", 0.3863, 0, 0.7153], ["In", "4i", 0.0586, 0, 0.3837], ["In", "4i", 0.2832, 0, 0.9367]]}}, "values": {"formation_energy_eV_per_atom": -0.55, "energy_above_hull_meV_per_atom": 42, "cohesive_energy_eV_per_atom": 3.32, "band_gap_eV": 0.0, "states_at_fermi_level_per_eV_per_atom": 0.48, "unenhanced_sommerfeld_coefficient_mJ_per_K2_per_mol_of_atoms": 1.12, "density_g_per_cm3": 6.75, "volume_Å3_per_atom": 23.42, "magnetic_order": "none", "dimensions_of_bonding": 3, "is_polar": false, "nearest_neighbours_Å": {"Zn–In": 2.65, "Y–Zn": 3.19, "Y–In": 3.22}, "neighbours": {"Y1": "8 In (2 at 3.22, 4 at 3.25 and 2 at 3.35 Å), 4 Zn at 3.33 Å and 2 Y at 3.67 Å", "Y2": "4 Zn (1 at 3.19, 2 at 3.27 and 1 at 3.28 Å), 8 In at 3.22 to 3.40 Å and 2 Y at 3.59 and 3.67 Å", "Zn": "3 In (1 at 2.65 and 2 at 2.67 Å) and 6 Y at 3.19 to 3.33 Å", "In1": "2 Zn at 2.67 Å, 1 In at 2.87 Å and 6 Y (2 at 3.22, 2 at 3.29 and 2 at 3.30 Å)", "In2": "1 Zn at 2.65 Å, 2 In at 2.84 Å and 6 Y at 3.24 to 3.40 Å"}, "lowest_mixture_of_other_formulas": [{"formula": "YZnIn", "space_group": "P6_3mc", "share_of_atoms": 0.667, "formation_energy_eV_per_atom": -0.593, "structure_is_by_analogy": true}, {"formula": "Y3In5", "space_group": "Pnma", "share_of_atoms": 0.222, "formation_energy_eV_per_atom": -0.621, "structure_is_from": "the Materials Project"}, {"formula": "YIn3", "space_group": "Pm-3m", "share_of_atoms": 0.111, "formation_energy_eV_per_atom": -0.528, "structure_is_from": "the Materials Project"}], "energy_above_that_mixture_meV_per_atom": 42}, "notes_on_the_results": {"notes": ["No lower state came from starting with parallel or opposed spins."]}, "run_times": {"relaxation_and_ground_state": ["The learned potential PET-MAD, first guess at the structure, which DFT may not use (9 atoms): 12 s on 4 vCPUs (Intel Xeon).", "r²SCAN single point, 3 runs (9 atoms): from 14 s (50 k-points, spin-polarised) to 16 s (192 k-points, light settings) on 4 vCPUs (AMD EPYC), summing to 45 s.", "r²SCAN single point, 9 runs: from 6 s (9 atoms, 192 k-points, spin-polarised, light settings) to 20 s (18 atoms, 96 k-points, spin-polarised, light settings) on 16 vCPUs (AMD EPYC), summing to 1.9 min.", "r²SCAN relaxation, 2 runs (9 atoms, 5 steps): 17 s (192 k-points) and 21 s (480 k-points) on 16 vCPUs (AMD EPYC).", "r²SCAN single point with band energies (9 atoms, 240 k-points, bands at 264 k-points): 13 s on 16 vCPUs (AMD EPYC).", "Together these used 48 vCPU-minutes."]}}